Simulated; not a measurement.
{"formula": "ThRh2", "space_group": "P6_3/mmc", "property": "electric field gradients and quadrupole couplings", "method": {"name": "r²SCAN", "program": "dft", "known_error": "In our tests on 74 crystals, 83 quadrupole couplings of various elements lay typically 10% from the measured ones, and within 25% four times in five, though small ones can be far off."}, "notes": ["The gradients are for atoms at rest. Vzz is the tensor's principal value of largest size. A coupling is the size of eQVzz/h, for the isotope's tabulated quadrupole moment Q (Stone, IAEA, INDC(NDS)-0833, 2021). A site's number counts its element's sites in the structure's order.", "Spin–orbit coupling is left out, which can move the gradients at and beside Th. In our tests it moved some heavy elements' by next to nothing, and Bi's in Bi₂Se₃ by over half.", "We haven't compared a gradient at Th with measurement, so the known error doesn't cover it."], "caution": "Some of these results are doubtful; see the notes after them.", "values": {"sites": {"Th": {"Vzz_1e21_V_per_m2": -28.8, "asymmetry": 0.0, "Vzz_axis": "along c (towards a neighbouring Rh)", "isotope": "229Th", "quadrupole_coupling_size_MHz": 2165, "highest_NQR_line_MHz": 649}, "Rh1": {"Vzz_1e21_V_per_m2": -9.42, "asymmetry": 0.0}, "Rh2": {"Vzz_1e21_V_per_m2": 0.57, "asymmetry": 0.0}}}, "structure": {"cell": {"a": 4.704, "c": 5.926}, "sites": [["Th", "2c", "1/3", "2/3", 0.25], ["Rh", "2a", 0, 0, 0], ["Rh", "2d", "1/3", "2/3", 0.75]], "relaxed_in": "r²SCAN", "starting_structure": "a measured one from the Crystallography Open Database"}, "ground_state": {"method": "r²SCAN", "program": "dft", "energy_above_hull_meV_per_atom": 16, "magnetic_order": "none"}, "notes_on_the_results": {"notes": ["At Rh1 and Rh2, a coarser mesh of k-points may change the gradient by up to a quarter, or by 0.04 × 10²¹ V/m² where it is small."]}, "run_times": {"this_property": ["r²SCAN single point with electric field gradients, 2 runs (6 atoms): 20 s (2,156 k-points) and 33 s (4,200 k-points) on 4 vCPUs (AMD EPYC)."]}}